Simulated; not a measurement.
{"formula": "Al4GeO8", "space_group": "C2/m", "property": "point defect", "of": {"defect": "O vacancy", "site": ["O", "4i", 0.3557, 0, 0.5403]}, "method": {"name": "r²SCAN supercell at one k-point, searched from several starting structures in PBEsol, corrected for its size, and set against HSE06's band edges", "program": "VASP 6.6.1, with our DFT code for the band edges and the permittivity, and pydefect 0.10.1 for the correction", "known_error": "Seven anion vacancies' levels were 0.6 eV from measured ones on average; formation energies were 0.5 eV off for Schottky and Frenkel pairs, nearly all in halides, and a like calculation of neutral oxygen vacancies was 0.8 eV off."}, "notes": ["The remaining notes are on the crystal's structure and ground state.", "The gap in r²SCAN is typically 20 to 30% too narrow, by our tests."], "caution": "Some of these results are doubtful; see the notes after them.", "values": {"host_band_gap_eV": 5.95, "stable_charges": [2, 0], "further_charges_may_be_stable": true, "transition_levels": [{"charges": "+2/0", "above_valence_band_eV": 3.92, "below_conduction_band_eV": 2.03}], "formation_energy_with_fermi_level_at_valence_band_top_eV": {"+2": -3.36, "+1": 0.77, "0": 4.49}, "formation_energy_with_fermi_level_in_mid_gap_eV": 2.59, "growth_for_these_energies": {"favours_the_defect": "most", "chemical_potentials_from_elements_at_0_K_eV": {"O": -2.78}, "in_equilibrium_with": ["the phases into which the crystal would decompose, in its place", "elemental Ge", "solid Al₂O₃ from the Materials Project", "solid Al₂GeO₅ (structure by analogy)"]}, "opposite_growth": {"chemical_potentials_from_elements_at_0_K_eV": {"O": -1.1}, "in_equilibrium_with": ["the phases into which the crystal would decompose, in its place", "O₂ gas at 1000 K and 1 bar"], "adds_to_formation_energy_eV": 1.68}, "capture_of_a_carrier": {"charge_before": 0, "captures": "hole", "zero_phonon_line_eV": 3.71, "relaxation_energy_eV": 1.9, "mean_phonon_energy_meV": 62, "huang_rhys_factor": null, "classical_barrier_to_nonradiative_capture_eV": 0.43, "emission_peak_if_radiative_eV": 1.81, "emission_width_at_300_K_eV": 0.88}}, "structure": {"cell": {"a": 11.731, "b": 2.911, "c": 9.144, "beta": 124.61}, "sites": [["Al", "4i", 0.2396, 0, 0.6357], ["Al", "4i", 0.4622, 0, 0.2856], ["Ge", "2a", 0, 0, 0], ["O", "4i", 0.1072, 0, 0.69], ["O", "4i", 0.1651, 0, 0.2205], ["O", "4i", 0.3557, 0, 0.5403], ["O", "4i", 0.4386, 0, 0.0773]], "relaxed_in": "r²SCAN", "starting_structure": "a calculated one, made by putting other elements into a structure from the Materials Project or the Crystallography Open Database and relaxing it with the learned potential PET-OMat"}, "ground_state": {"method": "r²SCAN", "program": "our DFT code", "energy_above_hull_meV_per_atom": 16, "magnetic_order": "none"}, "notes_on_the_results": {"notes": ["Charges from +2 to 0 were calculated, in a supercell of 104 atoms whose images lie 10.8 Å apart. There, at one mean-value k-point, away from Γ, VASP relaxed ten defect structures with PBEsol, and then, with r²SCAN, the best at each charge that the defect held. A relaxation stops, often at its first step in the second functional, once it is predicted to gain under 4 meV more in the first or 8 meV in the second, and that gain is counted. One that runs out of steps may have up to 50 meV left. The size correction (after Kumagai and Oba) uses a static permittivity of 7.5 to 9.0 by axis. Of three sites it is on the one that is lowest at a charge of +2, by 0.35 and 0.59 eV in PBEsol. Its other charges were started only there, and on another site its levels may differ. Of the four sites that O has, only three were calculated.", "Aligned by the mean electrostatic potential, HSE06's valence-band top lies 0.92 eV below r²SCAN's, and its conduction-band bottom 0.23 eV above r²SCAN's, whose gap is 4.79 eV with the supercell's settings. Unless it is said below, a deep level stays put while those edges move, so its depth changes by that edge's shift.", "The level (+2/0) takes more than one electron at once (negative U), and there the charge +1 lies 0.21 eV higher.", "At a charge of +2, one Al atom nearby moves 1.2 Å away from the site, and then has 4 O at 1.75 to 1.91 Å. At a charge of 0, its 4 nearest Al (at first 1.80 to 1.99 Å away) move by up to 0.3 Å inwards.", "These energies put the crystal 16 meV per atom above its competing phases of other formulas, which is within the functional's error, so it is taken as level with them, which narrows the chemical potentials' range or fixes them.", "At a charge of 0 the defect can capture a hole from the valence-band top, which frees 3.71 eV. The atoms then move, by 7.8 amu^½ Å in mass-weighted distance, and give 1.90 eV to phonons, so the emission peaks at 1.81 eV. Of that relaxation, 0.46 eV is the correction for the cell's size, mostly for the ions' polarisation beyond it. The motion and its forces are only those within the cell. By the forces that set off that motion, the phonons' mean energy is 62 meV, and so the Huang–Rhys factor is 31. That makes the band 0.81 eV wide at half its height in the cold, and 0.88 eV at 300 K. The two states' parabolas cross 0.43 eV up, which is the classical barrier to capture without light. Any error in HSE06's gap passes into these energies. This capture is at the level (+1/0), 3.71 eV above the valence-band top and 2.23 eV below the conduction-band bottom. That isn't among the levels above, since the state at a charge of +1 misses being stable by 0.21 eV where it comes nearest. In that state, with one unpaired electron and 66% of the atoms' spin on three Al, four O and one Ge, one Al atom nearby moves 1.2 Å away from the site, and then has 4 O at 1.74 to 1.94 Å. Stiff modes rule the phonons' mean energy, and far softer ones the atoms' motion, so that Huang–Rhys factor can't be trusted. The hole is taken from its band's edge, though by this method it first traps itself in this crystal, by 0.87 eV, which would lower the zero-phonon line by as much. In our tests in GaN, this method's emission peaks were 0.15 to 0.9 eV too low.", "No run was made at a negative charge, since the search stops where PBEsol shows no level of the defect's own for more electrons, so such a state isn't ruled out.", "A separate search, for the crystal's neutral vacancies, which our DFT code relaxed from a learned potential's guesses, found this defect lower, with a formation energy at the valence-band top of 3.06 eV at a charge of 0, though perhaps on another site. So a stable charge or a level may be missing or wrong here.", "O₂ is taken as no richer than at 1000 K and 1 bar, and all else is at 0 K. With the Fermi level less than 1.68 eV above the valence-band top its energy is below zero, so it would form until it had pushed the Fermi level back.", "Only the nearest neighbours are listed, so longer bonds may be left out. HSE06 often makes so wide a gap too narrow, by a few tenths of an eV or, in the widest, by over 2 eV, so levels may lie further from one edge or both than is given, and one just inside the true gap may be missed. The edges' error also passes into the formation energies of charged states, and of those with a shallow or localised carrier."]}, "run_times": {"this_property": ["Our DFT code, r²SCAN single point (13 atoms, 80 k-points): 5 s on 4 vCPUs (Intel Xeon).", "Our DFT code, HSE06 single point with band energies (13 atoms, 48 k-points, bands at 1 k-point): 23 s on 16 vCPUs (Intel Xeon).", "Our DFT code, r²SCAN single point with band energies (13 atoms, 144 k-points, bands at 4 k-points): 9 s on 4 vCPUs (Intel Xeon Platinum 8488C).", "Our DFT code, r²SCAN DFPT Γ-point phonons, permittivity and Born charges with their ground state (13 atoms, 80 k-points, further k-points of its own for the field's response): 13 s on 16 vCPUs (AMD EPYC).", "pydefect, finite-size charge corrections, 10 runs: 2 s each on 4 vCPUs, summing to 20 s.", "Its runs, timed or not, include those on the perfect crystal, and any on an element, but not those behind its hull of competing phases."]}}